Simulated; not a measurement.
{"formula": "Co2MnSi", "space_group": "Fm-3m", "property": "vacancy", "of": {"defect": "Si vacancy", "ends_as": "Co on Si's site beside a vacancy of Co", "charge": 0}, "method": {"name": "r²SCAN supercell, relaxed in a fixed cell", "program": "dft", "known_error": "In 25 pure metals the vacancy's energy was 0.3 eV from the measured one on average and up to 1.1 eV off; no alloy or metallic compound was checked, and of magnetic compounds only two oxides, whose O vacancies were 0.3 and 0.9 eV too high."}, "notes": ["It is in a ferromagnetic supercell of 64 atoms that repeats every 9.7 Å.", "In the compound the chemical potential of Si is at most its element's, and wherever it is lower, the vacancy costs less by as much.", "The remaining notes are on the crystal's structure and ground state.", "r²SCAN can give a metal moments that are too large, or that the real one lacks, and can choose the wrong order."], "values": {"formation_energy_with_its_atom_put_in_its_element_eV": 3.43, "the_same_with_no_atom_moved_eV": 5.02, "element_as": "Si (space group Fd-3m)", "change_of_net_moment_muB": 2.0}, "structure": {"cell": {"a": 5.584}, "sites": [["Co", "8c", 0.25, 0.25, 0.25], ["Mn", "4a", 0, 0, 0], ["Si", "4b", 0.5, 0.5, 0.5]], "relaxed_in": "r²SCAN", "starting_structure": "a calculated one from the Materials Project"}, "ground_state": {"method": "r²SCAN", "program": "dft", "energy_above_hull_meV_per_atom": 0, "magnetic_order": "ferromagnetic"}, "notes_on_the_results": {"notes": ["Relaxing moves the nearest atoms: 8 Co by between 2.40 Å inwards and 0.04 Å outwards; 6 Mn by 0.02 Å inwards on average. One Co atom moves into the empty site and leaves its own, so the defect is an antisite beside a vacancy of Co. The distances that shorten by 0.4 Å or more, to under 3.6 Å, are 3 Co–Co from 3.95 to 2.41 Å, 1 Co–Co from 4.84 to 2.47 Å and 3 Co–Mn from 4.63 to 2.81 Å.", "A learned potential (PET-OMat) gave DFT its first guess. It also pushed the atoms around this vacancy to look for other minima, and the lowest that it reached in that way led DFT to the form that counts. Such a search can miss a still lower one. Also relaxed: the same site from its first guess, 1.48 eV higher (its largest move is Mn's 0.04 Å)."]}, "run_times": {"this_property": ["The learned potential PET-OMat, relaxations of a supercell with a vacancy (63 atoms, 1 defect position): 19 s on 16 vCPUs (Intel Xeon).", "r²SCAN relaxation in a fixed cell, 3 runs (3×3×3 k-mesh, spin-polarised): from 5.0 min (63 atoms, 4 steps) to 20 min (63 atoms, 6 steps) on 16 vCPUs (AMD EPYC), summing to 34 min.", "r²SCAN single point, 2 runs (4 atoms, spin-polarised): 2 s (432 k-points) and 7 s (3,456 k-points) on 4 vCPUs (AMD EPYC).", "r²SCAN single point, 2 runs (63 atoms, spin-polarised): 4.0 min (3×3×3 k-mesh) and 34 min (6×6×6 k-mesh) on 16 vCPUs.", "Together these used 19 vCPU-hours.", "Its runs, timed or not, include those on the perfect crystal, but not any shared ones behind its element's energy."]}}